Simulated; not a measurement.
{"formula": "MnSc2SnO6", "space_group": "R3", "property": "spontaneous polarisation and its reversal", "method": {"name": "r²SCAN+U (U = 1.7 eV on Mn), by the Berry phase along a path from a relaxed non-polar structure, at 0 K", "program": "The DFT code, with our own scripts for that structure, the path, the branch and the barrier", "known_error": "In our tests on 22 ferroelectric phases, the polarisation at 0 K was typically 28% from the one measured at finite temperature and usually too high, by half or more in all five with barriers under 5 meV per atom. At worst it was 6.6 times the measured one in SrBi₂Ta₂O₉ and 3.5 times in Sn₂P₂S₆, or 1.9 and 2.3 times other published values, which we took up only after seeing those misses. No measurement tests the barrier or the field."}, "notes": ["The polarisation is the change from the reference, a non-polar structure halfway to the reversed crystal, on the one branch that the Berry phase follows over 10 points of a path from there to the crystal, which are interpolated and not relaxed. It is the charge that this route carries, and one that moves other atoms, or turns whole molecules, can give another size or the opposite sign.", "The reference was relaxed with its symmetry held, and is given with its own axes, origin and order of sites.", "The shifts of the crystal's sites run from the reference to the crystal, and are measured from the mean of the O atoms.", "The ideal field comes from the path's steepest slope of the energy against the polarisation, with the whole crystal turning over at once. Real crystals switch at far lower fields, by moving the walls between domains, if they don't break down first.", "Of six far references that were found, DFT was given only the two that a learned potential, PET-OMat, chose after relaxing each itself. No value here is the potential's.", "References were sought only in the cell of the crystal's magnetic order. An antipolar order that needs a larger cell wasn't tried, and could lie far lower, even below the crystal.", "Where a cation has a lone pair, as Pb, Bi and Sn can, r²SCAN can greatly overstate the polar distortion, as it did in PbTiO₃ and Sn₂P₂S₆.", "The values leave out spin–orbit coupling.", "The remaining notes are on the crystal's structure and ground state.", "In our tests on oxides of divalent Mn or Ni, the gap in r²SCAN with a U was mostly too narrow, by up to 1.8 eV.", "r²SCAN+U can choose the wrong magnetic order, or give one to a crystal that really has none."], "caution": "Some of these results are doubtful; see the notes after them.", "structure": {"cell": {"a": 5.352, "c": 14.373}, "sites": [["Mn", "3a", 0, 0, 0], ["Sc", "3a", 0, 0, 0.2164], ["Sc", "3a", 0, 0, 0.7188], ["Sn", "3a", 0, 0, 0.5111], ["O", "9b", 0.0044, 0.3122, 0.1152], ["O", "9b", 0.0486, 0.6811, 0.2781]], "relaxed_in": "r²SCAN+U (U = 1.7 eV on Mn)", "starting_structure": "a calculated one from the Alexandria database"}, "values": {"spontaneous_polarisation_μC_per_cm2": 96.6, "switching_barrier_upper_bound_meV_per_atom": 203, "polar_well_depth_upper_bound_meV_per_atom": 60.2, "ideal_switching_field_upper_bound_MV_per_cm": 103, "its_components_along_the_axes_μC_per_cm2": {"c": -96.6}, "quanta_between_branches_μC_per_cm2": {"c": 194}, "shifts_along_the_polarisation_Å": {"Mn": 0.43, "Sc1": 1.61, "Sc2": 0.19, "Sn": 0.27, "O1": -0.14, "O2": 0.14}, "reference_band_gap_eV": 2.8, "reference_energy_above_the_crystal_meV_per_atom": 60.2, "reference_structure": {"space_group": "R-3", "cell": {"a": 5.413, "c": 14.673}, "sites": [["Mn", "3a", 0, 0, 0], ["Sc", "6c", 0, 0, 0.2982], ["Sn", "3b", 0, 0, 0.5], ["O", "18f", 0.0047, 0.2944, 0.5913]]}}, "ground_state": {"method": "r²SCAN+U", "program": "dft", "energy_above_hull_meV_per_atom": 35, "magnetic_order": "antiferromagnetic"}, "notes_on_the_results": {"notes": ["The path has a hump, 45% of the way from the crystal to the reference. It may be far smaller or absent on a better path, and another route could be easier. Without the hump, the barrier would be the reference's own height.", "The path has a gap at every point that was calculated.", "The search went on to far references, which take a large shear, or a shift of over 1.2 Å for some atom or 0.56 Å as a root mean square. Their paths' values are printed only for comparison, since a real crystal may well not switch by so long a route.", "A far one, in space group P-1, lies 279 meV per atom above the crystal. Its unrelaxed path's barrier is 346 meV per atom, and it carries 97.2 μC/cm².", "A far one, in space group P-1, lies 402 meV per atom above the crystal. Its unrelaxed path's barrier is 475 meV per atom, and it carries 0.3 μC/cm²."]}, "run_times": {"this_property": ["r²SCAN+U relaxation, 5 runs (20 atoms, spin-polarised): from 10 s (36 k-points, 2 steps) to 25 s (36 k-points, 10 steps) on 16 vCPUs (AMD EPYC), summing to 84 s.", "r²SCAN+U single point, 3 runs (20 atoms, spin-polarised): from 19 s (160 k-points) to 23 s (180 k-points) on 16 vCPUs (AMD EPYC), summing to 62 s.", "r²SCAN+U single point with band energies, 7 runs (20 atoms, spin-polarised): from 22 s (180 k-points, bands at 29 k-points) to 38 s (160 k-points, bands at 154 k-points) on 16 vCPUs (AMD EPYC), summing to 3.5 min.", "r²SCAN+U single point with Berry-phase polarisation, 32 runs (20 atoms, 100 k-points, spin-polarised): 13 to 45 s each on 16 vCPUs (AMD EPYC), summing to 15 min.", "The learned potential PET-OMat, screening of polarisation-switching paths (20 atoms, 6 paths): 36 s on 4 vCPUs (AMD EPYC).", "Together these used 5.5 vCPU-hours."]}}